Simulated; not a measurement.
{"material": "amorphous Hf₈₃Si₁₀La₇ oxide", "family": "amorphous high-κ oxides", "design": {"base": "Hf", "second": "La", "second_percent": 7, "third": "Si", "third_percent": 10, "fourth": null, "fourth_percent": 0, "nitrogen": 0}, "nominal_atomic_percent": {"Hf": 27.99, "La": 2.36, "O": 66.27, "Si": 3.37}, "method": "One cell of this glass, which learned potentials quenched from the melt and DFT then relaxed. One cell's values scatter about the glass's. Springs kept the hot anions from pairing. So fast a quench leaves more disorder than a real glass has, and the composition may really crystallise or unmix. VASP then calculated the cells in r²SCAN+rVV10 at one k-point, without spin. A cell counts as relaxed if no force is over 0.15 eV/Å. A learned potential proposes how the ions follow a strain or a field, and directions in which it slides are pinned. That can leave one cell's modulus a fifth too high. The moduli are Voigt's averages, an upper bound. Neighbours are counted within 1.32 times the cation's usual distance to its three nearest anions, and their means are over the cations. The mean bond length averages each kind of bond's median. The formation energy is from the elements' crystals and molecules, whose runs had their own cutoff and k-meshes, with no correction. The electrons' responses are plain r²SCAN's. The spectrum is of independent electrons on a finer mesh, with the empty bands raised by HSE06's shift. Tauc's line is fitted where α is 30,000 to 200,000 per cm, and no gap is given where it ends well below the cells' lowest transitions. The index is at 633 nm, from ε∞ in a finite field, with that spectrum's dispersion.", "check_against_measurements": {"summary": "Against measurements on dense films and bulk glasses of oxides and oxynitrides, this method's mean error, and its root-mean-square error in a change, were: density 1% low and 5% (45 cases); Young's modulus 18% low and 21% (29 cases); index 1% high and 3% (34 cases); dielectric constant κ 3% low and 37% (76 cases); Tauc gap 13% low and 23% (31 cases, and 1 with no value). Over amorphous materials of all sorts, they were 1% high and 2% for 50 bond lengths, and 1% high and 13% for 53 coordination numbers. No formation energy or thermal conductivity was compared.", "properties": {"density": {"bar": "met", "least_change_taken_as_resolved": "12%"}, "Young's modulus": {"bar": "missed, with an error in a change of 21% (23% among films), against a bar of 11% and 64% for predicting no change", "least_change_taken_as_resolved": "26%"}, "refractive index": {"bar": "missed, with an error in a change of 4.1% among films, against a bar of 3.5% and 19% for predicting no change", "least_change_taken_as_resolved": "7%"}, "dielectric constant κ": {"bar": "missed, with an error in a change of 37% (45% among films), against a bar of 15% and 90% for predicting no change", "least_change_taken_as_resolved": "57%"}, "Tauc gap": {"bar": "missed, with an error in a change of 23%, against a bar of 9% and 39% for predicting no change", "least_change_taken_as_resolved": "26%"}, "mean bond length": {"bar": "missed, with an error in a change of 2.7% among films, against a bar of 2% and 22% for predicting no change", "least_change_taken_as_resolved": "4%"}, "mean coordination number": {"bar": "missed, with an error in a change of 13% (15% among films), against a bar of 10% and 69% for predicting no change", "least_change_taken_as_resolved": "17%"}}}, "atoms_in_the_cell": {"Hf": 28, "La": 2, "O": 67, "Si": 4}, "density_g_per_cm3": 8.145, "youngs_modulus_gpa": 112.761, "mean_coordination": 6.0, "mean_bond_length_angstrom": 2.086, "formation_energy_ev_per_atom": -3.619, "bulk_modulus_gpa": 114.464, "shear_modulus_gpa": 42.207, "failures": [], "structure_from_the_learned_potential": {"cubic_cell_side_angstrom": 10.987, "positions_angstrom": {"Hf": [[7.996, 5.761, 4.604], [10.324, 8.274, 3.11], [4.828, 2.327, 9.233], [9.574, 1.611, 7.9], [2.485, 6.043, 8.771], [7.669, 9.69, 2.179], [5.181, 7.734, 5.406], [5.122, 7.005, 2.158], [2.059, 9.256, 10.714], [7.425, 0.131, 9.425], [6.683, 7.476, 10.176], [4.845, 10.575, 6.954], [5.007, 10.095, 0.315], [8.462, 10.226, 5.858], [3.256, 1.489, 4.32], [8.111, 3.989, 9.881], [9.013, 5.717, 1.553], [1.42, 6.177, 1.516], [8.995, 2.552, 2.321], [10.166, 10.676, 0.167], [5.907, 5.041, 7.308], [4.428, 4.83, 10.927], [10.85, 4.708, 7.261], [10.834, 2.105, 5.013], [2.637, 5.341, 5.251], [5.621, 3.969, 3.621], [2.659, 8.757, 3.226], [8.456, 7.039, 7.522]], "La": [[1.639, 8.651, 6.623], [1.17, 2.678, 10.284]], "O": [[5.372, 1.168, 0.286], [1.139, 8.309, 1.728], [10.133, 0.488, 6.169], [2.661, 10.672, 7.35], [10.438, 3.626, 3.419], [4.593, 0.984, 5.661], [7.678, 5.933, 0.084], [10.672, 6.334, 2.685], [4.557, 2.111, 2.783], [8.712, 9.579, 3.932], [6.432, 7.001, 8.31], [3.47, 3.105, 10.653], [8.039, 4.532, 2.962], [1.299, 4.431, 8.697], [7.925, 10.813, 0.493], [1.756, 1.538, 5.852], [3.041, 2.068, 8.306], [6.926, 2.393, 2.281], [1.814, 5.042, 3.35], [8.659, 7.89, 9.554], [1.519, 2.302, 3.417], [9.143, 3.899, 0.666], [9.487, 0.046, 9.332], [8.376, 7.175, 3.024], [3.606, 10.248, 9.998], [2.214, 8.008, 9.056], [0.618, 1.366, 8.229], [3.907, 3.776, 4.62], [9.796, 3.065, 6.425], [2.863, 10.655, 3.755], [6.385, 9.624, 5.941], [5.956, 10.851, 2.323], [10.423, 6.602, 8.447], [6.441, 8.435, 1.265], [10.108, 1.468, 1.064], [3.174, 6.847, 2.239], [9.946, 3.431, 8.931], [7.79, 2.078, 9.42], [9.229, 8.731, 6.779], [2.848, 7.365, 4.789], [4.987, 6.832, 0.052], [5.539, 3.197, 7.647], [7.901, 5.025, 8.148], [9.466, 5.891, 6.027], [2.464, 5.783, 10.814], [5.043, 4.848, 1.863], [5.877, 6.101, 3.821], [4.829, 8.489, 3.572], [3.518, 9.214, 1.299], [10.501, 6.448, 0.137], [4.452, 5.927, 6.203], [9.319, 1.378, 3.867], [6.747, 4.297, 5.353], [5.522, 0.536, 8.612], [4.053, 8.723, 6.697], [0.756, 8.862, 4.326], [0.972, 4.057, 1.293], [7.878, 0.428, 7.411], [1.65, 6.245, 6.884], [6.044, 3.824, 10.244], [1.036, 4.077, 5.733], [7.064, 6.961, 5.944], [1.15, 0.027, 10.972], [9.582, 9.231, 1.514], [4.303, 5.289, 8.823], [0.01, 8.83, 10.145], [6.274, 9.432, 9.842]], "Si": [[10.223, 7.441, 9.859], [0.986, 3.721, 2.872], [2.028, 1.169, 7.434], [5.711, 1.415, 1.884]]}}, "structure_relaxed_by_dft": {"cubic_cell_side_angstrom": 10.961, "positions_angstrom": {"Hf": [[7.979, 5.766, 4.581], [10.319, 8.265, 3.114], [4.824, 2.322, 9.2], [9.536, 1.614, 7.876], [2.494, 6.009, 8.754], [7.66, 9.615, 2.187], [5.161, 7.712, 5.396], [5.124, 6.981, 2.148], [2.059, 9.251, 10.683], [7.412, 0.128, 9.412], [6.64, 7.457, 10.128], [4.801, 10.525, 6.973], [5.002, 10.069, 0.313], [8.43, 10.219, 5.841], [3.256, 1.505, 4.327], [8.091, 3.987, 9.854], [8.982, 5.716, 1.534], [1.42, 6.168, 1.512], [8.972, 2.555, 2.319], [10.137, 10.656, 0.172], [5.908, 5.011, 7.282], [4.41, 4.791, 10.919], [10.816, 4.698, 7.244], [10.807, 2.105, 4.998], [2.643, 5.324, 5.235], [5.636, 3.95, 3.609], [2.669, 8.749, 3.216], [8.431, 7.038, 7.494]], "La": [[1.602, 8.611, 6.629], [1.163, 2.658, 10.277]], "O": [[5.377, 1.163, 0.293], [1.13, 8.297, 1.739], [10.102, 0.497, 6.155], [2.627, 10.638, 7.348], [10.401, 3.622, 3.429], [4.574, 0.961, 5.673], [7.664, 5.929, 0.06], [10.628, 6.321, 2.687], [4.545, 2.093, 2.783], [8.716, 9.535, 3.936], [6.396, 6.983, 8.262], [3.459, 3.063, 10.649], [8.014, 4.53, 2.947], [1.289, 4.417, 8.673], [7.911, 10.755, 0.493], [1.745, 1.534, 5.836], [3.043, 2.073, 8.267], [6.907, 2.401, 2.3], [1.816, 5.039, 3.339], [8.627, 7.878, 9.524], [1.51, 2.297, 3.411], [9.11, 3.892, 0.663], [9.475, 0.064, 9.311], [8.309, 7.195, 2.968], [3.606, 10.229, 9.953], [2.203, 7.971, 9.053], [0.606, 1.375, 8.214], [3.905, 3.756, 4.611], [9.769, 3.072, 6.405], [2.88, 10.647, 3.73], [6.353, 9.582, 5.95], [5.98, 10.818, 2.334], [10.403, 6.602, 8.414], [6.401, 8.418, 1.221], [10.094, 1.478, 1.06], [3.174, 6.839, 2.217], [9.908, 3.428, 8.911], [7.757, 2.075, 9.409], [9.224, 8.731, 6.757], [2.867, 7.339, 4.766], [4.96, 6.793, 0.037], [5.57, 3.161, 7.614], [7.899, 5.029, 8.114], [9.455, 5.899, 6.001], [2.454, 5.738, 10.792], [5.043, 4.835, 1.869], [5.862, 6.086, 3.824], [4.835, 8.472, 3.55], [3.502, 9.202, 1.286], [10.476, 6.449, 0.135], [4.445, 5.899, 6.194], [9.272, 1.365, 3.858], [6.753, 4.295, 5.34], [5.517, 0.538, 8.594], [4.014, 8.678, 6.693], [0.781, 8.845, 4.33], [0.94, 4.058, 1.295], [7.858, 0.418, 7.402], [1.662, 6.228, 6.869], [6.034, 3.821, 10.225], [1.035, 4.069, 5.713], [7.058, 6.959, 5.92], [1.149, 0.049, 10.944], [9.575, 9.215, 1.52], [4.299, 5.219, 8.803], [0.005, 8.833, 10.112], [6.247, 9.407, 9.791]], "Si": [[10.197, 7.439, 9.827], [0.975, 3.72, 2.874], [2.012, 1.172, 7.419], [5.708, 1.402, 1.893]]}}, "run_times": ["melt and quench on the learned potential PET-MAD-S 1.6 (with VASP's single points, to correct its pressure), 6 runs (98 to 101 atoms): 5,216 to 7,307 s each on 4 vCPUs (AMD EPYC, Intel Xeon).", "r²SCAN+rVV10 relaxation in VASP, 6 runs (98 to 101 atoms): 445 to 1,585 s each on 16 vCPUs (AMD EPYC, Intel Xeon).", "r²SCAN response to a field in VASP, 4 runs (98 to 101 atoms): 1,376 to 3,780 s each on 16 vCPUs (AMD EPYC, Intel Xeon).", "r²SCAN+rVV10 force constants in VASP, 4 runs (98 to 101 atoms): 694 to 1,561 s each on 16 vCPUs (AMD EPYC, Intel Xeon).", "r²SCAN+rVV10 elastic constants in VASP, 6 runs (98 to 101 atoms): 1,059 to 1,490 s each on 16 vCPUs (AMD EPYC).", "HSE06 levels in VASP, 4 runs (98 to 101 atoms): 190 to 412 s each on 16 vCPUs (AMD EPYC, Intel Xeon).", "r²SCAN optical spectrum in VASP, 4 runs (98 to 101 atoms): 658 to 1,047 s each on 16 vCPUs (AMD EPYC, Intel Xeon)."]}